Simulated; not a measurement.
{"formula": "SrAgSF", "space_group": "P4/nmm", "property": "Seebeck coefficient against doping and temperature", "of": {"carriers": "electrons"}, "method": {"name": "Boltzmann equation at a constant relaxation time, on HSE06's bands with spin–orbit coupling, as our own script fitted them to its levels and r²SCAN's", "program": "The DFT code and BoltzTraP2 26.3.1", "known_error": "In our only tests with gaps over 1 eV in r²SCAN, on three oxides and TiCoSb, whose gaps reach 2.2 eV, it fell short of all 14 measured coefficients, typically by a third. Our checks add no k-points between the lines that a note describes, so a value can occasionally be off by several times what they show, above all where many bands cross near an edge, as in a supercell."}, "notes": ["Each mass is that of one parabolic band with as many electrons and the same conductivity or Seebeck coefficient.", "The values without an axis are for grains of all orientations side by side.", "While one sign of carrier conducts, the coefficient depends on how the relaxation time changes with energy, and not on its length. The second set of values has scattering in proportion to the density of states, which in doped crystals missed measurements by more, nearly always falling short, and sometimes had the wrong sign.", "The highest power factor is sought among the dopings of 10¹⁷ to 10²¹ per cm³ that give the coefficient the carriers' own sign, and leave the Fermi level within 0.5 eV of the gap.", "Doping only moves the Fermi level in the static crystal's bands, which is crude at 10²¹ per cm³. Phonon drag and polarons are left out, and whether the crystal can be so doped or so heated isn't calculated.", "The remaining notes are on the crystal's structure and ground state.", "r²SCAN puts Cu's and Ag's filled d levels too high, so such a compound's gap is typically 0.6 to 1.1 eV too narrow, and can close."], "caution": "Some of these results are doubtful; see the notes after them.", "values": {"net_doping_per_cm3": [1e+18, 1e+19, 1e+20, 1e+21], "seebeck_coefficient_microvolt_per_K": {"300 K": [-369, -182, -55, null], "600 K": [-461, -267, -104, null], "900 K": [-516, -321, -144, null]}, "seebeck_coefficient_with_scattering_by_density_of_states_microvolt_per_K": {"300 K": [-321, -139, -27, null], "600 K": [-407, -214, -57, null], "900 K": [-457, -262, -87, null]}, "seebeck_coefficient_by_axis_microvolt_per_K": {"a": {"300 K": [-369, -182, -56, null], "600 K": [-462, -269, -107, null], "900 K": [-521, -325, -150, null]}, "c": {"300 K": [-368, -181, -52, null], "600 K": [-456, -262, -94, null], "900 K": [-504, -308, -124, null]}}, "conductivity_over_relaxation_time_1e18_per_ohm_m_s": {"300 K": [0.072, 0.71, 6.2, null], "600 K": [0.067, 0.66, 5.9, null], "900 K": [0.061, 0.61, 5.5, null]}, "conductivity_over_relaxation_time_by_axis_1e18_per_ohm_m_s": {"a": {"300 K": [0.08, 0.78, 6.9, null], "600 K": [0.074, 0.74, 6.7, null], "900 K": [0.069, 0.69, 6.3, null]}, "c": {"300 K": [0.056, 0.55, 4.7, null], "600 K": [0.051, 0.51, 4.3, null], "900 K": [0.046, 0.45, 3.8, null]}}, "fermi_level_above_the_conduction_band_bottom_eV": {"300 K": [-0.04, 0.03, 0.19, null], "600 K": [-0.15, -0.02, 0.17, null], "900 K": [-0.27, -0.09, 0.14, null]}, "conductivity_mass_in_electron_masses": {"300 K": [0.39, 0.4, 0.46, null], "600 K": [0.42, 0.43, 0.48, null], "900 K": [0.46, 0.46, 0.51, null]}, "seebeck_mass_in_electron_masses": {"300 K": [0.38, 0.38, 0.4, null], "600 K": [0.39, 0.39, 0.41, null], "900 K": [0.4, 0.4, 0.41, null]}, "highest_power_factor_over_relaxation_time_1e10_W_per_m_K2_s": {"300 K": 2.5, "600 K": 6.7, "900 K": 11}, "doping_at_that_power_factor_per_cm3": {"300 K": 2e+19, "600 K": 6e+19, "900 K": 1e+20}, "seebeck_coefficient_at_that_power_factor_microvolt_per_K": {"300 K": -134, "600 K": -138, "900 K": -146}, "gap_of_these_bands_eV": 2.31}, "structure": {"origin_choice": 2, "cell": {"a": 4.066, "c": 9.117}, "sites": [["Ag", "2a", 0.75, 0.25, 0], ["Sr", "2c", 0.25, 0.25, 0.345], ["S", "2c", 0.25, 0.25, 0.8067], ["F", "2b", 0.75, 0.25, 0.5]], "relaxed_in": "r²SCAN", "starting_structure": "a calculated one from the Materials Project"}, "ground_state": {"method": "r²SCAN", "program": "dft", "energy_above_hull_meV_per_atom": 0, "magnetic_order": "none"}, "notes_on_the_results": {"notes": ["The bands are r²SCAN's, corrected by a fit to HSE06's own levels at 49 k-points. Near the edges the fit misses a point that is left out of it by about 1 meV, on average.", "The bands have a gap of 2.31 eV, against a gap of 1.68 eV in r²SCAN with spin–orbit coupling.", "Within 0.3 eV of their bottom, the conduction bands have minima at Γ (one valley).", "The sums count the calculated bands' states within 1.2 eV of the band edges, with BoltzTraP2's limit on the Fermi function's argument (fd._FD_XMAX) set to 60. For the second set, our script finds the mean squared velocity at each energy in bins of 0.005 meV, on up to eight randomly shifted k-meshes.", "BoltzTraP2 interpolated the bands from 512 k-points that symmetry leaves distinct, and misses further points near the edges by about 1 meV. The crystal's lattice planes lie up to 9.1 Å apart, so each k-point near a band edge was put on a line of 16 across the zone, at right angles to those planes. As a check, the sums were repeated with lines of half as many, and with a Fourier series that is smoother from one line to the next, each time with other random shifts. That changes the given tables of Seebeck coefficients and conductivities by 1% or less, with a coefficient's size taken as at least 86 μV/K and at most 500.", "A null Seebeck coefficient at one doping is where the Fermi level would lie over 0.5 eV beyond the gap, which wasn't calculated."]}, "run_times": {"this_property": ["r²SCAN+SOC single point with band energies, 6 runs (8 atoms, 64 k-points): from 13 s (bands at 40 k-points) to 26 s (bands at 118 k-points) on 16 vCPUs, summing to 2.0 min.", "r²SCAN+SOC single point with band energies (8 atoms, 64 k-points, bands at 10 k-points): 14 s on 4 vCPUs (AMD EPYC).", "Gaussian-process model of a hybrid's correction to the bands, 3 runs: 1 s each on 4 vCPUs (Intel Xeon), summing to 3 s.", "HSE06+SOC single point with band energies, 2 runs (8 atoms, 32 k-points, light settings): 65 s (bands at 17 k-points) and 98 s (bands at 22 k-points) on 16 vCPUs (AMD EPYC).", "BoltzTraP2, band interpolation and Boltzmann transport, 3 runs (8 atoms, 5 bands): from 14 s to 18 s (both of those: 512 irreducible k-points) on 4 vCPUs (AMD EPYC), summing to 48 s.", "BoltzTraP2, band interpolation and search for valleys (8 atoms, 5 bands, 163 irreducible k-points): 4 s on 4 vCPUs (AMD EPYC).", "Together these used 81 vCPU-minutes."]}}